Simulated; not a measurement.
{"formula": "SrMo(PO4)2", "space_group": "P-1", "property": "relaxed structure and formation energy", "method": {"name": "r²SCAN+U (U = 2.7 eV on Mo)", "program": "dft", "known_error": "On oxides and halides with a U in our tests, it missed measured formation enthalpies by 0.03 eV per atom and volumes by 1% on average. Its competing phases and elements may have used any of our builds. Put on one zero, their energies agreed within 0.13 meV per atom in nine of ten, but about one magnetic run in fifty ended in another state."}, "notes": ["The hull is built from a list of measured and predicted phases of these elements, in the same method. Most of those were relaxed by a learned potential and then loosely by DFT, which in a few left the potential's cell as it was.", "The energies of the metals with a U, and of O₂, F₂ and Cl₂, each have a shift that is fitted to measured formation enthalpies.", "A label such as P1 counts that element's sites, in the structure's order.", "The formation energy is relative to fcc Sr (ferromagnetic in r²SCAN, unlike the real metal; the moments lower that metal by about 8 meV per Sr atom), Mo's fitted energy, black P (measured enthalpies usually start from red P or else from white P, which lies higher) and O₂'s fitted energy.", "The gap in r²SCAN+U may be too narrow, but a U on Mo or W can also open a gap in a crystal that is really a metal.", "r²SCAN+U can choose the wrong magnetic order, or give one to a crystal that really has none."], "caution": "Some of these results are doubtful; see the notes after them.", "structure": {"cell": {"a": 5.503, "b": 7.128, "c": 9.013, "alpha": 106.63, "beta": 97.98, "gamma": 100.36}, "sites": [["Sr", "2i", 0.2068, 0.2768, -0.0041], ["Mo", "2i", 0.1405, 0.8437, 0.5785], ["P", "2i", 0.1218, 0.5144, 0.7559], ["P", "2i", 0.3625, 0.0341, 0.2954], ["O", "2i", 0.086, 0.5705, 0.1716], ["O", "2i", 0.0703, 0.7215, 0.7404], ["O", "2i", 0.1074, 0.3724, 0.5866], ["O", "2i", 0.1609, 0.979, 0.3942], ["O", "2i", 0.2253, 0.0095, 0.1327], ["O", "2i", 0.3756, 0.5485, 0.859], ["O", "2i", 0.4229, 0.0863, 0.7103], ["O", "2i", 0.4736, 0.7549, 0.6018]], "relaxed_in": "r²SCAN+U (U = 2.7 eV on Mo)", "before_relaxation": {"source": "a calculated one from the Alexandria database", "space_group": "P-1", "cell": {"a": 5.708, "b": 7.306, "c": 9.404, "alpha": 103.48, "beta": 102.03, "gamma": 102.6}, "sites": [["Sr", "2i", 0.1849, 0.2965, 0.0193], ["Mo", "2i", 0.1552, 0.845, 0.5776], ["P", "2i", 0.1266, 0.5095, 0.7539], ["P", "2i", 0.3392, 0.0482, 0.307], ["O", "2i", 0.0753, 0.5707, 0.1742], ["O", "2i", 0.0875, 0.7146, 0.7342], ["O", "2i", 0.0939, 0.3718, 0.5931], ["O", "2i", 0.1412, 0.9935, 0.3983], ["O", "2i", 0.1955, 0.0232, 0.1455], ["O", "2i", 0.3819, 0.541, 0.8592], ["O", "2i", 0.4649, 0.0773, 0.689], ["O", "2i", 0.4775, 0.746, 0.599]]}}, "values": {"formation_energy_eV_per_atom": -2.572, "energy_above_hull_meV_per_atom": 98, "band_gap_eV": 2.11, "gap_is_direct": true, "least_direct_gap_eV": 2.11, "density_g_per_cm3": 3.8, "volume_Å3_per_atom": 13.6, "magnetic_order": "antiferromagnetic", "kind_of_order_is_decided_in_this_method": true, "net_moment_μB_per_formula_unit": 0.0, "dimensions_of_bonding": 3, "is_polar": false, "nearest_neighbours_Å": {"P–O": 1.5, "Mo–O": 1.95, "Sr–O": 2.4}, "neighbours": {"Sr": "8 O at 2.40 to 3.05 Å [1 more O at 3.58 Å]", "Mo": "6 O at 1.95 to 2.26 Å [MoO₆ octahedron, uneven bonds, angles 71 to 108°]", "P1 and P2": "4 O at 1.50 to 1.59 Å", "O1, O5 and O6": "1 P at 1.50 to 1.51 Å and 2 Sr at 2.40 to 2.70 Å", "O2 and O7": "1 P at 1.58 to 1.59 Å, 1 Mo at 1.95 to 2.04 Å (P–O–Mo 95 to 128°) and 1 Sr at 2.99 to 3.05 Å", "O3 and O8": "1 P at 1.55 Å and 1 Mo at 1.95 to 2.05 Å (P–O–Mo 96 to 138°)", "O4": "1 P at 1.58 Å and 2 Mo at 2.15 and 2.26 Å"}, "shortest_distances_of_other_pairs_Å": {"Sr–P": 3.14, "Mo–Mo": 3.44}, "lowest_mixture_of_other_formulas": [{"formula": "Sr2P2O7", "space_group": "Pnma", "share_of_atoms": 0.458, "formation_energy_eV_per_atom": -3.117, "structure_is_from": "the Materials Project"}, {"formula": "MoO(PO4)", "space_group": "P4/n", "share_of_atoms": 0.292, "formation_energy_eV_per_atom": -2.251, "structure_is_from": "the Materials Project"}, {"formula": "MoPO4", "space_group": "Cmcm", "share_of_atoms": 0.25, "formation_energy_eV_per_atom": -2.339, "structure_is_by_analogy": true}], "energy_above_that_mixture_meV_per_atom": 98}, "notes_on_the_results": {"notes": ["DFT reaches this structure both by itself and after a learned potential has taken the relaxation's first steps. No distortion of lower symmetry was looked for, except any that an order of spins or orbitals brings, so the crystal may be unstable against one.", "Through its 8 O, Sr shares edges with 3 Sr and 2 P, and corners with 2 Mo and 4 P. Through its 6 O, Mo shares edges with 1 Mo and 1 P, and corners with 2 Sr and 4 P. Through its 4 O, P1 shares edges with 2 Sr, and corners with 1 Sr and 2 Mo. Through its 4 O, P2 shares an edge with 1 Mo, and corners with 3 Sr and 2 Mo.", "Occupations of the d shells' natural orbitals, out of 1 for each spin, with U = 2.7 eV on Mo: Mo, majority 0.98 × 2, 0.36, 0.32, 0.30 and minority 0.32, 0.29, 0.22, 0.13, 0.11.", "The electrons with a U may settle in several states, and this is the lowest that a search found in this cell.", "The band gap is direct, at the zone-boundary point k = (0, 0, 0.5). The valence bands are as high at Γ, to within 0.01 eV. The conduction bands are as low at a point near k = (0.31, −0.22, 0.37), to within 0.01 eV. Here k is in the reciprocal axes of the conventional cell.", "A U works against bonds between atoms of Mo or W, and favours moments in their place. In our tests the U stretched the Mo–Mo pairs of four halides 0.6 to 0.7 Å beyond their measured lengths, which r²SCAN alone missed by 0.2 to 0.3. It stretched two other crystals' by 0.2, and left several as they were. In this crystal, atoms of Mo or W have moments, and their polyhedra share edges or faces. Not all such neighbours really bond. But if these do, their moments, their couplings and the gap may be false, and a form with shorter bonds may be more stable. An oxide may also seem much more stable than it is: of 36 with such moments, the U lowered the energy above the hull in 28, and by over 100 meV per atom in 11."]}, "run_times": {"relaxation_and_ground_state": ["The learned potential PET-MAD, first guess at the structure, which DFT may not use (24 atoms): 21 s on 4 vCPUs (AMD EPYC).", "r²SCAN+U single point, 80 runs (spin-polarised): from 5 s (24 atoms, 24 k-points, light settings) to 70 s (24 atoms, 144 k-points) on 16 vCPUs (AMD EPYC), summing to 24 min.", "r²SCAN+U single point, 2 runs (24 atoms, 24 k-points, light settings): 14 to 17 s each on 4 vCPUs (AMD EPYC).", "r²SCAN+U search for the lowest filling of the orbitals, 3 runs (24 atoms, 12 k-points, spin-polarised, light settings): 46 s to 4.7 min each on 4 vCPUs (AMD EPYC), summing to 7.0 min.", "r²SCAN+U search for the lowest filling of the orbitals (48 atoms, 6 k-points, spin-polarised, light settings): 24 s on 16 vCPUs (AMD EPYC).", "r²SCAN+U relaxation, 13 runs: from 13 s (24 atoms, 24 k-points, spin-polarised, 2 steps) to 2.2 min (48 atoms, 18 k-points, spin-polarised, 12 steps) on 16 vCPUs (AMD EPYC), summing to 9.2 min.", "r²SCAN+U single point with band energies, 2 runs (24 atoms, 144 k-points, spin-polarised): 59 s (bands at 37 k-points) and 81 s (bands at 129 k-points) on 16 vCPUs (AMD EPYC).", "Together these used 10 vCPU-hours."]}}